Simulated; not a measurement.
{"formula": "HfZr2", "space_group": "P-62m", "property": "plasma frequency and Fermi velocity", "method": {"name": "r²SCAN", "program": "The DFT code and BoltzTraP2 26.3.1", "known_error": "In our tests on 28 metals, its plasma frequencies missed the measured ones by 13% in the median and were mostly too high, most of all in the magnets Fe and FeSn, at 1.7 and 2.6 times the measured."}, "notes": ["BoltzTraP2 interpolated the bands from 784 irreducible k-points. The sums over the Fermi surface are at 300 K, without spin–orbit coupling. The plasma frequency is Drude's, unscreened. All electrons are taken to have one mean free path λ, which isn't calculated. Correlations that make electrons heavier are left out."], "structure": {"cell": {"a": 5.596, "c": 5.113}, "sites": [["Hf", "2c", "1/3", "2/3", 0], ["Zr", "1a", 0, 0, 0], ["Zr", "3g", 0.3368, 0, 0.5]], "relaxed_in": "r²SCAN", "starting_structure": "a calculated one from the Open Quantum Materials Database"}, "values": {"plasma_frequency_eV": 3.67, "rms_fermi_velocity_1e5_m_per_s": 4.15, "resistivity_times_mean_free_path_1e-16_ohm_m2": 16.2, "lowest_plasma_frequency_eV": 3.6, "highest_plasma_frequency_eV": 3.79, "resistivity_times_mean_free_path_along_best_axis_1e-16_ohm_m2": 13.4, "resistivity_times_mean_free_path_along_worst_axis_1e-16_ohm_m2": 18.1}, "ground_state": {"method": "r²SCAN", "program": "dft", "energy_above_hull_meV_per_atom": 41, "magnetic_order": "none"}, "notes_on_the_results": {"notes": ["The plasma frequency is 3.60 eV in the ab plane and 3.79 along c, with a root mean square of 3.67. On their own k-mesh, these sums have 0.69 states per eV and atom at the Fermi level.", "The resistivity times λ is 18.1 × 10⁻¹⁶ Ω m² in the ab plane and 13.4 along c, with a harmonic mean of 16.2.", "The remaining notes are on the crystal's structure and ground state.", "The crystal lies 41 meV per atom above another structure of this formula, one from OQMD in space group P6/mmm."]}, "run_times": {"this_property": ["r²SCAN single point with band energies, 2 runs (6 atoms, 392 k-points): 15 s (bands at 60 k-points) and 20 s (bands at 133 k-points) on 4 vCPUs (AMD EPYC).", "r²SCAN single point with band energies, 5 runs (6 atoms, 392 k-points): from 11 s (bands at 320 k-points) to 21 s (bands at 784 k-points) on 16 vCPUs (AMD EPYC), summing to 75 s.", "BoltzTraP2, band interpolation and Boltzmann transport, 4 runs (6 atoms): from 4 s (6 bands, 60 irreducible k-points) to 13 s (7 bands, 784 irreducible k-points) on 4 vCPUs (AMD EPYC), summing to 27 s.", "Together these used 24 vCPU-minutes."]}}